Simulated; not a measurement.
{"formula": "Au5Al", "space_group": "C2/m", "property": "Mössbauer parameters", "of": {"nucleus": "197Au"}, "method": {"name": "r²SCAN", "program": "dft", "known_error": "Those of linear gold(I) were 11 to 38% too small, and those of square-planar gold(III) up to 1.9 mm/s off, most of all where the measured one is near zero."}, "notes": ["Spin–orbit coupling is left out, which can move the gradients at and beside Au. In our tests it moved some heavy elements' by next to nothing, and Bi's in Bi₂Se₃ by over half."], "structure": {"cell": {"a": 9.952, "b": 3.13, "c": 7.169, "beta": 113.21}, "sites": [["Au", "2a", 0, 0, 0], ["Au", "4i", 0.3252, 0, 0.188], ["Au", "4i", 0.3579, 0, 0.6505], ["Al", "2c", 0, 0, 0.5]], "relaxed_in": "r²SCAN", "starting_structure": "a calculated one from the Alexandria database"}, "values": {"sites": {"Au1": {"isomer_shift_mm_per_s": null, "quadrupole_splitting_mm_per_s": -0.77, "Vzz_1e21_V_per_m2": -7.11, "asymmetry": 0.4, "Vzz_axis": "at 38° to its shortest bond (to Au)"}, "Au2": {"isomer_shift_mm_per_s": null, "quadrupole_splitting_mm_per_s": -0.84, "Vzz_1e21_V_per_m2": -7.71, "asymmetry": 0.44, "Vzz_axis": "at 66° to its shortest bond (to Al)"}, "Au3": {"isomer_shift_mm_per_s": null, "quadrupole_splitting_mm_per_s": -0.84, "Vzz_1e21_V_per_m2": -7.21, "asymmetry": 0.77, "Vzz_axis": "at 84° to its shortest bond (to Al)"}}}, "ground_state": {"method": "r²SCAN", "program": "dft", "energy_above_hull_meV_per_atom": 35, "magnetic_order": "none"}, "notes_on_the_results": {"notes": ["The parameters are for atoms at rest. Velocities are for the γ ray of 77.3 keV. The splitting has the sign of eQVzz, for the ground level's tabulated quadrupole moment Q of +547 mb (Stone, IAEA, INDC(NDS)-0833, 2021). A site's number counts its element's sites in the structure's order.", "At Au1 the isomer shift comes out as −1.20 mm/s.", "At Au2 the isomer shift comes out as +0.55 mm/s.", "At Au3 the isomer shift comes out as +0.82 mm/s.", "By Löwdin's projections in the DFT code, Au1's d orbitals hold 9.78 electrons, and dxy + dx²−y² − (dxz + dyz)/2 − dz² is +0.02, with z along the axis of Vzz; Au2's d orbitals hold 9.73 electrons, and dxy + dx²−y² − (dxz + dyz)/2 − dz² is −0.02, with z along the axis of Vzz; Au3's d orbitals hold 9.69 electrons, and dxy + dx²−y² − (dxz + dyz)/2 − dz² is −0.03, with z along the axis of Vzz. These counts move charge from anions to cations, so they compare only between sites with like neighbours, and to about 0.03 electron. A positive imbalance makes Vzz more positive, but uneven p orbitals, which aren't counted, often outweigh it.", "The isomer shift is against a source in Pt, from the density at the nucleus by a straight line that is fitted to the measured shifts of 12 sites. It misses those by nearly a fifth of their range, so the shift isn't given as a value.", "The remaining notes are on the crystal's structure and ground state.", "The crystal's relaxation began in space group Cm with 6 atoms in the primitive cell, and ended within 0.03 Å of the higher symmetry of space group C2/m."]}, "run_times": {"this_property": ["r²SCAN single point with electric field gradients (6 atoms, 3,888 k-points): 33 s on 16 vCPUs (Intel Xeon).", "r²SCAN single point with electric field gradients on a coarser k-mesh as a check (6 atoms, 1,920 k-points): 52 s on 4 vCPUs (Intel Xeon).", "r²SCAN single point (6 atoms, 972 k-points): 26 s on 4 vCPUs (AMD EPYC).", "Together these used 14 vCPU-minutes."]}}